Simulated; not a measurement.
{"formula": "UReB4", "space_group": "Cmmm", "property": "orbital make-up of the electronic states", "method": {"name": "r²SCAN, with Löwdin's projections of the states", "program": "our DFT code", "known_error": "In our tests on 61 crystals, our DFT code and VASP agreed within 0.05 eV on a centre and 1 point on a share nine times in ten, but another choice of orbitals often changes a share by 10 to 60% of itself, and typically moves a centre by 0.1 eV, or by 0.3 for an early metal's d and 0.7 for a metal's p."}, "notes": ["Our DFT code projects the states on free atoms' orbitals, made orthogonal by Löwdin's method, and our own script averages over energy, so counts and shares are approximate.", "A shell's centre is the mean energy of the middle 80% of its filled states, over all its element's atoms, and its marks are the means around their 10% and 90% points. Its count includes its share of the bonds, so a formally empty shell has one too.", "Energies are from the Fermi level, and states are counted down to −12 eV, or −17 for U 6d and B 2p. A shell may have gaps between its marks, so its centre is a mean and needn't be a level. Weight in a distant band can pull a mark far out, and the centre too.", "In reality the 5f states of U are much changed by spin–orbit coupling and by correlation, which are left out, so their figures are only a rough guide.", "Densities of states are of both spins, and are converged to about 5%, except beside narrow peaks and in dips. Those at the Fermi level are averaged over about 0.1 eV, so beside a steep edge they take in its tail.", "The rest of the states lies in shells that aren't named, such as most elements' outer s, or in no orbital, as between the atoms. Most metals' empty p shells aren't projected on, so their neighbours' counts and shares take in part of that weight.", "The d shell of U is wide enough to take in part of the neighbours' states, so its weight in the filled states and at the Fermi level can be too high.", "These states are calculated without spin–orbit coupling, which would split Re 5d.", "The remaining notes are on the crystal's structure and ground state.", "A partly filled 5f shell has several states in r²SCAN, and a calculation can end in one that is up to 0.1 eV per atom above the lowest, with another gap and another ranking of the magnetic orders. In our tests, r²SCAN's volumes for metals with moments on uranium ran from 4% too small to 7% too large.", "DFT can miss strong correlation in the 5f bands of uranium, so the real states at the Fermi level may be quite different.", "r²SCAN can give a metal moments that are too large, or that the real one lacks, and can choose the wrong order."], "caution": "The crystal's structure or ground state is in some doubt; see the notes after the results.", "structure": {"cell": {"a": 7.322, "b": 9.367, "c": 3.607}, "sites": [["U", "4i", 0, 0.2004, 0], ["Re", "4g", 0.314, 0, 0], ["B", "4h", 0.1212, 0, 0.5], ["B", "4j", 0, 0.4071, 0.5], ["B", "8q", 0.2239, 0.3417, 0.5]], "relaxed_in": "r²SCAN", "starting_structure": "a calculated one from the Materials Project"}, "values": {"filled_shells": {"U 6d": {"electrons_per_atom": 2.7, "centre_eV": -4.65, "lower_mark_eV": -10.4, "upper_mark_eV": -1.2}, "U 5f": {"electrons_per_atom": 2.8, "centre_eV": -1.23, "lower_mark_eV": -4.1, "upper_mark_eV": -0.2}, "Re 5d": {"electrons_per_atom": 5.6, "centre_eV": -3.54, "lower_mark_eV": -7.7, "upper_mark_eV": -0.9}, "B 2p": {"electrons_per_atom": 2.3, "centre_eV": -5.02, "lower_mark_eV": -9.8, "upper_mark_eV": -2.1}}, "states_at_the_fermi_level_per_eV_per_atom": 0.33, "mean_states_per_eV_per_atom_in_ranges_from_the_fermi_level": {"−1.5 to 0 eV": 0.44, "−0.3 to 0 eV": 0.36, "0 to 0.3 eV": 0.39, "0 to 1.5 eV": 0.92}, "shares_at_the_fermi_level_percent": {"U 5f": 67, "Re 5d": 14, "B 2p": 10, "U 6d": 7, "the rest": 2}, "states_at_the_fermi_level_per_eV_per_atom_of_its_element": {"U 6d": 0.13, "U 5f": 1.34, "Re 5d": 0.28, "B 2p": 0.052}}, "ground_state": {"method": "r²SCAN", "program": "our DFT code", "energy_above_hull_meV_per_atom": 0, "magnetic_order": "antiferromagnetic"}, "notes_on_the_results": {"notes": ["Within 1.5 eV of the Fermi level the density of states, per eV and atom and averaged over about 0.1 eV, is highest (1.26) at +1.20 eV. Within 1.5 eV of the Fermi level it is lowest (0.28) at the lower end of that range.", "The remaining notes are on the crystal's structure and ground state.", "The ground state's moments on uranium are the spins alone, without the orbital moments that spin–orbit coupling brings. The real moments on uranium, and their order, may be quite different, and in many such metals they vanish.", "Spin–orbit coupling takes the ground state's density of states at the Fermi level from 0.33 to 0.45 per eV per atom."]}, "run_times": {"this_property": ["Our DFT code, r²SCAN single point with density of states (24 atoms, 180 k-points, 1,296-point k-mesh for the density of states, spin-polarised): 63 s on 16 vCPUs (AMD EPYC)."]}}